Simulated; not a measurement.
{"formula": "Nd5Ir3", "space_group": "P4/ncc", "property": "Mössbauer parameters", "of": {"nucleus": "193Ir"}, "method": {"name": "r²SCAN", "program": "our DFT code", "known_error": "These runs use's own PAW data, which differ from the ground state's."}, "notes": ["Spin–orbit coupling is left out, which can move the gradients at and beside Ir. In our tests it moved some heavy elements' by next to nothing, and Bi's in Bi₂Se₃ by over half.", "The remaining notes are on the crystal's structure and ground state.", "Nd is calculated as trivalent, with its 4f electrons held in the core, so their moment and levels are left out. Its PAW file is pslibrary's, regenerated with an added f projector that was set by agreement with VASP.", "The ground state's values with spin–orbit coupling are our DFT code's without it, plus the changes that VASP finds in r²SCAN, since our DFT code can't add it with our PAW files that hold 4f electrons in the core."], "structure": {"origin_choice": 2, "cell": {"a": 11.225, "c": 6.566}, "sites": [["Nd", "4b", 0.75, 0.25, 0], ["Nd", "16g", 0.0427, 0.1592, 0.1119], ["Ir", "4c", 0.25, 0.25, 0.3731], ["Ir", "8f", 0.0965, 0.9035, 0.25]], "relaxed_in": "r²SCAN", "starting_structure": "a calculated one from the Materials Project"}, "values": {"sites": {"Ir1": {"isomer_shift_mm_per_s": 2.13, "quadrupole_splitting_mm_per_s": -2.31, "Vzz_1e21_V_per_m2": -15.0, "asymmetry": 0, "Vzz_axis": "along c (towards a neighbouring Ir)"}, "Ir2": {"isomer_shift_mm_per_s": 2.49, "quadrupole_splitting_mm_per_s": -2.86, "Vzz_1e21_V_per_m2": -17.4, "asymmetry": 0.63, "Vzz_axis": "at 87° to its shortest bond (to Nd)"}}, "mean_isomer_shift_mm_per_s": 2.37}, "ground_state": {"method": "r²SCAN", "program": "our DFT code", "energy_above_hull_meV_per_atom": 0, "magnetic_order_without_4f_moments": "none"}, "notes_on_the_results": {"notes": ["The parameters are for atoms at rest. Velocities are for the γ ray of 73 keV. The splitting has the sign of eQVzz, for the ground level's tabulated quadrupole moment Q of +751 mb (Stone, IAEA, INDC(NDS)-0833, 2021). A site's number counts its element's sites in the structure's order.", "By Löwdin's projections in our DFT code, Ir1's d orbitals hold 8.15 electrons, and dxy + dx²−y² − (dxz + dyz)/2 − dz² is +0.11, with z along the axis of Vzz; Ir2's d orbitals hold 8.19 electrons, and dxy + dx²−y² − (dxz + dyz)/2 − dz² is −0.04, with z along the axis of Vzz. These counts move charge from anions to cations, so they compare only between sites with like neighbours, and to about 0.03 electron. A positive imbalance makes Vzz more positive, but uneven p orbitals, which aren't counted, often outweigh it.", "The isomer shift is against Ir metal, from the density at the nucleus by a straight line that is fitted to the measured shifts of 7 sites. So few sites make the known error itself unsure, and five of them are complex ions, which we calculated in salts of our own choice. Any hyperfine field from the 4f moments of Nd is left out."]}, "run_times": {"this_property": ["Our DFT code, r²SCAN single point with electric field gradients (32 atoms, 128 k-points): 2.1 min on 4 vCPUs (Intel Xeon).", "Our DFT code, r²SCAN single point with electric field gradients on a coarser k-mesh as a check (32 atoms, 72 k-points): 2.3 min on 4 vCPUs (Intel Xeon).", "Our DFT code, r²SCAN single point (32 atoms, 128 k-points): 42 s on 16 vCPUs (AMD EPYC).", "Together these used 29 vCPU-minutes."]}}